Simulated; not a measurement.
{"formula": "BaTiO3", "space_group": "Amm2", "property": "Pockels effect", "method": {"name": "r²SCAN perturbation theory for χ⁽²⁾, the Raman tensors, the Born charges and the vibrations at Γ, in a clamped cell at 0 K and at low optical frequency", "program": "The DFT code, with our own scripts for combining those by Veithen, Gonze and Ghosez's formula", "known_error": "In our tests of χ⁽²⁾, from which the electrons' part follows, on 17 crystals with gaps over 1.5 eV in r²SCAN, a main entry was typically 15% from the one measured with infrared light and at worst 3 times it, in NaNO₂, and small entries were far rougher."}, "notes": ["The electrons' response keeps r²SCAN's own gap, which is about 2.7 eV on its k-mesh, though a mesh can miss the band edges. The electrons' part of r doesn't rest on the vibrations, and is given for its own best directions.", "The remaining notes are on the crystal's structure and ground state.", "The gap in r²SCAN is typically 20 to 30% too narrow, by our tests."], "caution": "Some of these results are doubtful; see the notes after them.", "values": {"largest_r_pm_per_V": null, "largest_n3r_pm_per_V": null, "largest_n3r_over_the_permittivity_along_the_field_pm_per_V": null, "largest_electrons_part_pm_per_V": 2.99, "refractive_indices_for_light_polarised": {"along a": 2.364, "along b": 2.315, "along c": 2.22}}, "measured": ["Measured: refractive index 2.395 (orthorhombic, at 589 nm, least principal value)."], "structure": {"cell": {"a": 3.963, "b": 5.716, "c": 5.749}, "sites": [["Ba", "2a", 0, 0, 0], ["Ti", "2b", 0.5, 0, 0.4844], ["O", "2a", 0, 0, 0.5181], ["O", "4e", 0.5, 0.243, 0.2713]], "relaxed_in": "r²SCAN", "starting_structure": "a measured one from the Crystallography Open Database"}, "ground_state": {"method": "r²SCAN", "program": "dft", "energy_above_hull_meV_per_atom": 0, "magnetic_order": "none"}, "notes_on_the_results": {"notes": ["No r is given. A vibration at Γ is imaginary, at 74i cm⁻¹, so in r²SCAN the crystal would distort, unless zero-point motion or heat holds it. The ions' response is given only at a minimum. That vibration's kinetic energy is 53% O and 47% Ti. Moving the atoms along the vibration at 74i cm⁻¹ would lower the space group to Cm."]}, "run_times": {"this_property": ["r²SCAN DFPT Raman tensors and χ⁽²⁾ with their ground state (5 atoms, 4×4×4 k-mesh, 8×8×8 k-mesh for the field's response in a reduced basis): 3.4 min on 16 vCPUs (AMD EPYC).", "r²SCAN DFPT Γ-point phonons, permittivity and Born charges with their ground state (5 atoms, 128 k-points, 128-point k-mesh for the field's response in a reduced basis): 3.0 min on 4 vCPUs (AMD EPYC).", "Together these used 66 vCPU-minutes."]}}